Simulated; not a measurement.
{"formula": "Ba2UF8", "space_group": "I4/mmm", "property": "orbital make-up of the electronic states", "method": {"name": "r²SCAN+U (U = 1 eV on uranium), with Löwdin's projections of the states", "program": "dft", "known_error": "We haven't tested it with a U on an f shell, and without a U another choice of orbitals often changes a share by 10 to 60% of itself, and typically moves a centre by 0.1 eV, or by 0.3 for an early metal's d and 0.7 for a metal's p."}, "notes": ["The DFT code projects the states on free atoms' orbitals, made orthogonal by Löwdin's method, and our own script averages over energy, so counts and shares are approximate.", "A shell's centre is the mean energy of the middle 80% of its filled states, over all its element's atoms, and its marks are the means around their 10% and 90% points. Its count includes its share of the bonds, so a formally empty shell has one too.", "What a shell has below the lowest energy that is counted, as in the 2s bands of N, O and F, is left out, so its count can be short.", "Energies are from the valence-band top, and states are counted down to −12 eV, or −17 for Ba 5p. A shell may have gaps between its marks, so its centre is a mean and needn't be a level. Weight in a distant band can pull a mark far out, and the centre too.", "The U lowers the filled states of the shell that it acts on and raises the empty ones, so these figures depend on its size.", "In reality the 5f states of U are much changed by spin–orbit coupling and by correlation, which are left out, so their figures are only a rough guide.", "The shares of the highest filled and the lowest empty state are means over any states that are degenerate with them. Those within 0.3 eV can differ, since a flatter band nearby can outweigh that state.", "The rest of the states lies in shells that aren't named, such as most elements' outer s, or in no orbital, as between the atoms. Most metals' empty p shells aren't projected on, so their neighbours' counts and shares take in part of that weight.", "The empty d shell of Ba is projected on for the shares, and not for the counts.", "The d shells of Ba and U are wide enough to take in part of the neighbours' states, so their weight in the filled states can be too high.", "These states are calculated without spin–orbit coupling, which would split Ba 5p.", "The remaining notes are on the crystal's structure and ground state.", "The ground state's moments on uranium are the spins alone, without the orbital moments that spin–orbit coupling brings. The real moments on uranium, and their order, may be quite different, or they may vanish.", "In our tests on UO₂, CeO₂ and CeF₃, the gap in r²SCAN+U was about 1 to 3 eV too narrow (against the measured gaps in Chen and Kaltsoyannis, J. Phys. Chem. C 126, 11426, 2022; Lukens et al., Chemical Science, 2023; and Itoh et al., Journal of Luminescence, 2009).", "With spin–orbit coupling a gap in r²SCAN+U is usually too narrow, so it needn't be nearer the real one than the gap without.", "r²SCAN+U can choose the wrong magnetic order, or give one to a crystal that really has none."], "caution": "The crystal's structure or ground state is in some doubt; see the notes after the results.", "values": {"filled_shells": {"Ba 5p": {"electrons_per_atom": 5.9, "centre_eV": -11.52, "lower_mark_eV": -11.6, "upper_mark_eV": -10.2}, "U 6d": {"electrons_per_atom": 1.1, "centre_eV": -5.35, "lower_mark_eV": -5.8, "upper_mark_eV": -5.0}, "U 5f": {"electrons_per_atom": 2.6, "centre_eV": -1.05, "lower_mark_eV": -4.7, "upper_mark_eV": 0.0}, "F 2p": {"electrons_per_atom": 5.6, "centre_eV": -4.33, "lower_mark_eV": -5.4, "upper_mark_eV": -3.5}}, "shares_within_0.3_eV_of_the_valence_band_top_percent": {"U 5f": 91, "F 2p": 7, "the rest": 1}, "shares_within_0.3_eV_of_the_conduction_band_bottom_percent": {"U 5f": 94, "F 2p": 5, "the rest": 1}, "shares_of_the_highest_filled_state_percent": {"U 5f": 91, "F 2p": 8, "the rest": 1}, "shares_of_the_lowest_empty_state_percent": {"U 5f": 95, "F 2p": 4, "Ba 5d": 1, "the rest": 1}, "other_spins_edge_below_the_valence_band_top_eV": 3.25, "other_spins_edge_above_the_conduction_band_bottom_eV": 1.09, "top_and_bottom_have_opposite_spins": false}, "structure": {"cell": {"a": 6.306, "c": 11.187}, "sites": [["Ba", "4d", 0, 0.5, 0.25], ["U", "2a", 0, 0, 0], ["F", "16m", 0.2082, 0.2082, 0.1213]], "relaxed_in": "r²SCAN+U (U = 1 eV on uranium)", "starting_structure": "a calculated one, made by putting other elements into a structure from the Materials Project or the Crystallography Open Database and relaxing it with the learned potential PET-OMat"}, "ground_state": {"method": "r²SCAN+U", "program": "dft", "energy_above_hull_meV_per_atom": 48, "magnetic_order": "ferromagnetic", "kind_of_order_is_decided_in_this_method": false}, "notes_on_the_results": {"notes": ["The highest energy at which Ba 5p holds most of the states is −11.30 eV, and the next band begins 5.50 eV above that.", "The remaining notes are on the crystal's structure and ground state.", "The crystal lies 48 meV per atom above another structure of this formula, one from Alexandria in space group C2/m.", "The magnetic order is undecided, since the lowest states are too close to rank with confidence.", "An order of the f orbitals strains the crystal by up to 1.2% and shifts atoms by up to 0.03 Å, which is averaged out in the structure that is given.", "The electrons with a U may settle in several states, and this is the lowest that a search found in this cell. An order of f orbitals can distort a crystal far more here than it really does."]}, "run_times": {"this_property": ["r²SCAN+U single point with density of states, 2 runs (11 atoms, 5×5×5 k-mesh, 10×10×10 k-mesh for the density of states, spin-polarised): 81 to 92 s each on 16 vCPUs (Intel Xeon).", "Of these, the runs added for the analysis of the shells (methods run: r²SCAN+U) used 25 vCPU-minutes.", "Of these, the runs added for the analysis of the band edges (methods run: r²SCAN+U) used 22 vCPU-minutes.", "A calculation may also rest on runs that weren't added for it."]}}